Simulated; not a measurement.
{"film": "amorphous In–Ga–Zn oxide (In:Ga:Zn = 1:3:6)", "defect": "one H in an oxygen vacancy", "series": "Single H atoms in oxygen vacancies in amorphous In–Ga–Zn oxide (In:Ga:Zn = 1:3:6), from site to site", "method": "Plane-wave PAW DFT in our DFT code, at the one k-point (¼, ¼, ¼) and at the film's own fixed lattice. r²SCAN found the structures, with the middle of a smooth cutoff at 330 eV in the searches and then at 540 eV. HSE06, DD-PBE0 and HISS are single points at those structures, at 510 eV. DD-PBE0 has 1/ε∞ = 0.288 of exact exchange, by the film's calculated ε∞, and HISS is a double range-separated hybrid. An even number of electrons was relaxed without spin, and then tested for a lower magnetic state in r²SCAN, but in the hybrids only at saddles with a narrow gap. \"HSE06, relaxed\" is no single point, but has each structure converged again in HSE06. At each charge DFT relaxed starting structures about the site, and for a full shell that stayed there a learned potential proposed more. The lowest form at the site was taken, which needn't be the lowest in the cell. Where hops were searched, it then settled, step by step, into any lower minimum that it reaches with its electrons kept, either over less than 0.2 eV or, if that minimum is no hop away, by a way no higher than its lowest hop. Values are for the settled form unless they say otherwise. Only forms with the H on metal were searched, and a hydroxyl beside trapped electrons may lie lower. Further electrons count as the defect's if a metal within 4.2 Å of the H has a good share of them, so their trap may be a new bond beside it. Some starts at −1 moved metals or an O by 1 to 3 Å to make room for one, and how fast such a form arises is unknown. The learned potential followed up only the first round of those starts, and only where that gave a new or lower form. A formation energy has the Fermi level at the conduction edge, counts O from ½O₂ and H from ½H₂ at rest, and has Kumagai and Oba's correction for a charge's images. A level (q/q′) is the Fermi level at which those charges tie. Levels are counted from the same method's conduction edge in the perfect cell, with its atoms at rest, so a negative one is in the gap and a positive one in the band. That edge is at Γ, from a 2×2×2 mesh. Electrons that spread over more than a quarter of the atoms are the band's, and give no value. Atoms' shares and charges, lengths and harmonic wavenumbers are r²SCAN's. A free energy adds the ideal gas and three modes for each atom that comes or goes, and no other change in the film's vibrations or edges. To see whether the glass itself had relaxed, each full shell's form was undone, with any missing O put back in the best of up to 25 holes. A form one hop away wasn't, and may include such a gain. It's the end of one of the lowest few hops, and others may end lower. In, Ga and Zn count as bonded to O within 2.65, 2.35 and 2.5 Å, and to H within 2.45, 2.2 and 2.25. A bond to O is broken or made if it passes that by 0.15 Å on both sides. Coordinates are in Å from the O, the vacant site, the H or the middle of two H.", "film's_making": "The film is modelled by 8 cubic, periodic and stoichiometric cells of 154 atoms, with no surface and no hydrogen of their own. A learned potential cooled each from a melt, at 10 K/ps from 1,900 to 700 K, at no pressure. r²SCAN relaxed the cells to zero pressure, though a cube keeps a shear stress of about 1 GPa, and aged them: it put a vacancy (neutral, and +2) or a proton at each O, or a hydride beside each metal atom, relaxed, undid that and relaxed again, and kept any form that was over 0.04 eV lower with no O–O or metal–metal bond. A wider search can still find lower ones. A sputtered or ALD film isn't made so, and its structure may differ.", "known_errors": "At 34 sites r²SCAN's search was repeated with twice the effort and another seed. Of their 60 forms, 49 kept their energy within 0.05 eV. Seven came out lower, by up to 0.4 eV (about 30% of r²SCAN's gap), and four higher, by up to 0.75. Forms in five compositions were relaxed again in cells eight times as large, in r²SCAN at the lower cutoff and with no new search. Some bare vacancies then gave their electrons to the band, and fell by 0.4 to 1.5 eV (30% of r²SCAN's gap or more), so the small cell can hold forms that a film wouldn't. They were all three neutral ones whose filled level lay within 0.3 eV of the conduction edge, three of 13 from there to 0.7, and seven of nine at +1 within 0.6, but none of 13 deeper forms. With electrons kept at the defect, 39 levels moved by 0.05 eV (root mean square; 4% of that gap), and 81 formation energies by 0.06, but 20 others, in which more than five atoms move over 0.5 Å, by 0.18 (15%). At the same structures, 16 r²SCAN levels differed in VASP by 0.04 eV, and 40 formation energies by 0.07 (root mean squares; 3 and 5% of the gap). From each method's conduction edge, 29 levels lay on average 0.57 eV higher in r²SCAN than in the RPA with G₀W₀'s edge, and 0.40 higher in HSE06 (19 and 14% of G₀W₀'s gap). DD-PBE0's and HISS's differed from the RPA's by 2 and 5% of it (root mean squares), though their gaps are 17% wider. Those tests were made before starts that rearrange the film were added at −1. With about twice the starts, that form's energy then stayed within 0.05 eV at 11 of 16 sites, fell at two, by up to 0.7 eV (about half of r²SCAN's gap), and rose at three, by up to 0.5. In cells eight times as large, 20 forms with two electrons trapped beside one H were relaxed again too. Five of the nine whose filled level lay over r²SCAN's conduction edge or within 0.3 eV of it gave them to the band, but none of 11 deeper ones. With their electrons kept, their levels moved by 0.05 eV (root mean square; 3% of r²SCAN's gap). ", "lab_check": "We found no measured thermodynamic level or formation energy of this defect in an amorphous film, so those and their trends with composition are unchecked. In crystalline ZnO, r²SCAN makes H on an O site a shallow donor, as is observed. Five of hydrogen's harmonic wavenumbers in crystalline ZnO and In₂O₃ were 5.3% from measured ones in r²SCAN (root mean square, with the stretches' anharmonicity taken out), which just misses our bar of 5%. This defect's two were 8% low and 5% high. HSE06's gap of amorphous InGaZnO₄ is 21% under measured ones, and DD-PBE0's and HISS's are 8 to 9% over.", "cell": {"atoms": "In7 Ga21 Zn42 O84", "side_Å": 12.53, "film's_density_g/cm³": 5.44}, "site": "cell 1, site 139 (InGaZn), an O that was chosen at random, apart from its cell's others", "that_O_in_the_perfect_film": {"its_metals_(and_how_many_O_each_has)": "Ga at 1.83 Å (4 O), Zn at 2.04 Å (4 O), In at 2.13 Å (5 O)", "Bader_charge_e": -1.27, "electron's_potential_energy_over_the_mean_at_O_eV": 0.09, "atoms_within_3.5_Å_xyz": "O 0.00 0.00 0.00; Ga 1.73 0.55 0.22; Zn -0.56 -1.95 -0.11; In -1.74 0.43 1.16; O 0.63 -2.52 1.28; O -1.91 1.14 -1.96; O 1.92 1.16 2.00; O -2.39 -1.66 0.90; O 3.12 -0.52 -0.33; O -0.99 -0.32 3.01; Zn 0.25 1.17 3.15; O 2.56 2.17 -0.40; O -1.38 2.35 2.09"}, "cell's_gap_eV": {"r²SCAN": 1.19, "HSE06": 2.36, "DD-PBE0": 3.43, "HISS": 3.23, "HSE06, relaxed": 2.4}, "calculated_static_permittivity_in_the_correction": 11.7, "charges": [{"charge": "+1", "starting_structures": "28, of which 1 went to another place or bonding", "hydrogen_is": "H on metal", "hydrogen": [{"nearest_O_Å": 2.792, "its_metals": "Ga at 1.56 Å (3 O)", "Bader_charge_e": -0.39}], "from_the_chosen_site_Å": 0.6, "film's_change": {"furthest_move": "Zn by 1.09 Å", "move_over_0.5_Å": "2 Zn, 1 O and 1 In", "bonds_broken": "3 Zn–O", "bonds_made": "2 Zn–O"}, "atoms_within_3.5_Å_xyz": "H 0.00 0.00 0.00; Ga 1.45 0.34 0.46; Zn -1.01 -2.52 0.33; O -2.23 0.77 -1.49; O 1.48 0.93 2.26; O 2.86 -0.75 -0.02; O 0.37 -2.49 1.56; O 2.28 1.96 -0.11; In -2.61 0.05 1.78; O -0.11 2.01 -2.55; Ga -1.58 2.56 -1.52; In -1.10 0.27 -3.26; Zn -0.23 0.97 3.35", "H's_wavenumbers_cm⁻¹": [1879, 594, 582], "formation_energy_eV": {"r²SCAN": 3.21, "HSE06": 3.32, "DD-PBE0": 3.8, "HISS": 3.88, "HSE06, relaxed": 3.34}, "of_which_the_images'_correction_in_r²SCAN_eV": 0.13, "to_add_for_a_free_energy_eV": {"for its O, against 0.2 bar of O₂": {"100 °C": -0.38}, "for its H, against 0.05 bar of H₂": {"100 °C": 0.3}, "note": "Those two gases can't be in equilibrium together. In H₂, water sets a far lower potential for O, which wasn't calculated."}}, {"charge": "0", "starting_structures": "11, of which 6 gave electrons to the conduction band", "hydrogen_is": "H on metal", "hydrogen": [{"nearest_O_Å": 2.7, "its_metals": "Zn at 1.78 Å (3 O), In at 1.86 Å (4 O)", "Bader_charge_e": -0.41}], "trapped_electrons": {"of_the_highest_filled_level": "Ga with 3 O has 40% (and gains 0.56 e)"}, "from_the_chosen_site_Å": 0.62, "film's_change": {"furthest_move": "Zn by 0.68 Å", "move_over_0.5_Å": "1 Zn", "bonds_broken": "1 Zn–O", "bonds_made": "1 Zn–O"}, "trapped_electrons'_Kohn–Sham_level_eV": {"r²SCAN": -0.01, "HSE06": -0.51, "DD-PBE0": -1.46, "HISS": -1.04, "HSE06, relaxed": -0.59}, "formation_energy_eV": {"r²SCAN": 4.31, "HSE06": 4.2, "DD-PBE0": 4.2, "HISS": 4.38, "HSE06, relaxed": 4.19}}, {"charge": "−1", "starting_structures": "60, of which 20 gave electrons to the conduction band and 2 trapped their charge elsewhere in the film", "hydrogen_is": "H on metal", "hydrogen": [{"nearest_O_Å": 2.82, "its_metals": "Ga at 1.54 Å (3 O)", "Bader_charge_e": -0.37}], "trapped_electrons": {"of_the_highest_filled_level": "In with 4 O has 22% (and gains 0.75 e), Zn with 3 O has 16% (and gains 0.32 e)", "closest_of_those_metals": "In–Zn at 2.58 Å, against 4.42 in the perfect film"}, "from_the_chosen_site_Å": 0.89, "film's_change": {"furthest_move": "In by 1.28 Å", "move_over_0.5_Å": "1 In, 2 Zn and 1 O", "bonds_broken": "3 Zn–O", "bonds_made": "2 Zn–O"}, "atoms_within_3.5_Å_xyz": "H 0.00 0.00 0.00; Ga 1.37 0.31 0.63; O -2.28 0.72 -1.50; O 1.35 0.56 2.46; O 2.80 -0.77 0.14; O 2.22 1.96 0.15; Zn -1.43 -2.65 0.68; O -0.13 1.92 -2.47; Ga -1.59 2.43 -1.45; O 0.12 -2.86 1.69; In -1.18 0.07 -3.14; Zn 1.26 2.80 -1.39; O -1.04 3.25 0.10; O -0.61 -1.89 -2.80; Zn -0.35 0.77 3.37", "H's_wavenumbers_cm⁻¹": [1964, 579, 572], "trapped_electrons'_Kohn–Sham_level_eV": {"r²SCAN": 0.02, "HSE06": -0.53, "DD-PBE0": -1.43, "HISS": -0.93, "HSE06, relaxed": -0.67}, "formation_energy_eV": {"r²SCAN": 4.26, "HSE06": 3.89, "DD-PBE0": 3.48, "HISS": 3.84, "HSE06, relaxed": 3.85}, "of_which_the_images'_correction_in_r²SCAN_eV": 0.09, "to_add_for_a_free_energy_eV": {"for its O, against 0.2 bar of O₂": {"100 °C": -0.38}, "for its H, against 0.05 bar of H₂": {"100 °C": 0.3}, "note": "Those two gases can't be in equilibrium together. In H₂, water sets a far lower potential for O, which wasn't calculated."}}], "level_(+1/−1)_from_the_conduction_edge_eV": {"r²SCAN": 0.52, "HSE06": 0.29, "DD-PBE0": -0.16, "HISS": -0.02, "HSE06, relaxed": 0.25}, "stable_charge_at_the_conduction_edge,_before_any_hop": {"r²SCAN": "+1", "HSE06": "+1", "DD-PBE0": "−1", "HISS": "−1", "HSE06, relaxed": "+1"}, "those_methods_agree_on_it": false, "formation_energy_of_this_site's_vacancy_with_no_H,_before_any_settling_elsewhere,_by_charge_eV": {"+2": {"r²SCAN": 3.58, "HSE06": 3.8, "DD-PBE0": 4.7, "HISS": 4.6, "HSE06, relaxed": 3.85}, "0": {"r²SCAN": 3.96, "HSE06": 3.84, "DD-PBE0": 3.92, "HISS": 4.27, "HSE06, relaxed": 3.83}}, "energy_of_filling_it_from_H₂,_for_each_H,_with_electrons_at_the_conduction_edge_eV": {"from charge 0 to +1": {"r²SCAN": -0.74, "HSE06": -0.52, "DD-PBE0": -0.12, "HISS": -0.39, "HSE06, relaxed": -0.49}, "from charge +2 to +1": {"r²SCAN": -0.36, "HSE06": -0.48, "DD-PBE0": -0.9, "HISS": -0.72, "HSE06, relaxed": -0.5}}, "notes": ["At charge +1, the film doesn't go back once the defect is undone, but in r²SCAN stays 0.08 eV over where it began.", "At charge 0, in r²SCAN, HSE06 and relaxed HSE06, the highest filled level lies over the conduction edge or within 0.6 eV of it, so in a larger cell the band may take its electrons.", "At charge −1, in r²SCAN, the highest filled level lies over the conduction edge or within 0.3 eV of it, so in a larger cell the band may take its electrons.", "At charge −1, a start whose charge was trapped further off, and so doesn't count as this defect's, lay 0.1 eV lower in the search."], "note_on_the_runs": "A run of rough relaxations has up to four, with the time of all and the steps of the longest.", "run_times": ["rough r²SCAN relaxations of a search, in our DFT code, 19 runs (154 atoms): 36 to 440 s each on 8 vCPUs (AMD EPYC).", "relaxations with a learned potential, and not DFT, 2 runs (154 atoms): 6 s each on one shared H100.", "rough r²SCAN relaxations of a search, in our DFT code, 32 runs (154 atoms): 125 to 1,511 s each on 4 vCPUs (AMD EPYC, Intel Xeon).", "r²SCAN relaxation and single point, in our DFT code, 4 runs (154 atoms): 123 to 530 s each on 8 vCPUs (AMD EPYC, Intel Xeon).", "single points in HSE06, DD-PBE0, HISS, with the search for lower states, in our DFT code, 2 runs (154 atoms): 40 to 65 s each on one H200.", "HSE06 relaxation and single point, in our DFT code, 2 runs (154 atoms): 19 to 32 s each on one H200.", "r²SCAN force constants by finite differences, in our DFT code, 3 runs (154 atoms): 139 to 146 s each on 8 vCPUs (AMD EPYC).", "single points in HSE06, DD-PBE0, HISS, with the search for lower states, in our DFT code (154 atoms): 71 s on one H100.", "HSE06 relaxation and single point, in our DFT code (154 atoms): 38 s on one H100.", "single points in HSE06, DD-PBE0, HISS, with the search for lower states, in our DFT code (154 atoms): 974 s on 16 vCPUs (Intel Xeon).", "HSE06 relaxation and single point, in our DFT code (154 atoms): 901 s on 16 vCPUs (Intel Xeon).", "the molecule O₂ in each method, in our DFT code (2 atoms): 270 s on 8 vCPUs (AMD EPYC).", "the molecule H₂ in each method, in our DFT code (2 atoms): 46 s on one H200.", "rough r²SCAN relaxations of a search, in our DFT code (154 atoms): 11 s on one H200.", "r²SCAN relaxation and single point, in our DFT code (154 atoms): 17 s on one H200.", "single points in r²SCAN, HSE06, DD-PBE0, HISS, with the search for lower states, in our DFT code (154 atoms): 99 s on one H200.", "single points in HSE06, with the search for lower states, in our DFT code (154 atoms): 35 s on one H200."]}